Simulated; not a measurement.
{"material": "amorphous Sn₃₄Al₃₂In₂₀Ga₁₄ oxide", "nominal_atomic_percent": {"Al": 11.99, "Ga": 5.24, "In": 7.49, "O": 62.55, "Sn": 12.73}, "how_its_cells_were_made": "The learned potential PET-MAD-S 1.6 cooled 6 melts of about 99 atoms (starting temperature 3300 to 3800 K) at 73 to 85 K/ps, with its pressure corrected to DFT's, to 45% of their starting temperature, and then to 300 K in a few ps. VASP, in r²SCAN+rVV10 without spin, then relaxed each glass's atoms and volume at 0 K. Springs kept the hot anions from pairing. So fast a quench leaves more disorder than a real glass has, and the composition may really crystallise or unmix.", "cell": "Number 1 of 6. One cell's values scatter about the glass's.", "atoms_in_the_cell": {"Al": 12, "Ga": 5, "In": 7, "O": 62, "Sn": 13}, "structure": {"method": "A learned potential's quench, last relaxed in r²SCAN+rVV10 by our DFT code.", "cubic_cell_side_angstrom": 10.562, "positions_angstrom": {"Al": [[10.18, 2.13, 7.75], [2.93, 8.36, 8.12], [4.42, 6.42, 5.61], [7.56, 2.69, 6.55], [8.03, 3.56, 4.16], [5.41, 3.94, 5.61], [5.99, 9.42, 4.04], [10.09, 5.92, 3.95], [0.24, 9.57, 8.99], [9.16, 4.12, 9.22], [8.09, 0.37, 4.94], [5.5, 5.92, 10.32]], "Ga": [[2.2, 5.65, 3.67], [2.73, 5.44, 8.69], [1.62, 9.75, 0.9], [8.06, 10.43, 8.1], [8.04, 7.77, 1.89]], "In": [[0.09, 2.02, 0.57], [0.91, 0.06, 6.1], [0.27, 6.39, 7.01], [5.91, 2.33, 9.43], [5.6, 1.72, 2.8], [3.27, 3.79, 0.89], [3.02, 0.88, 9.1]], "O": [[0.77, 0.5, 2.18], [6.9, 3.36, 2.81], [0.66, 2.16, 6.36], [6.83, 6.66, 9.41], [8.73, 1.94, 1.31], [10.53, 2.87, 9.27], [2.14, 3.54, 4.29], [8.94, 9.54, 2.05], [9.16, 6.15, 5.61], [3.46, 7.14, 4.27], [7.6, 1.07, 9.39], [1.38, 3.13, 1.67], [8.47, 2.13, 5.01], [3.98, 7.75, 6.82], [3.3, 10.29, 0.39], [0.72, 6.11, 2.54], [4.72, 9.88, 5.29], [4.61, 9.47, 2.79], [6.88, 0.32, 3.59], [3.42, 5.22, 2.44], [9.23, 7.18, 0.52], [7.34, 8.71, 7.97], [2.38, 0.52, 4.48], [3.82, 2.73, 9.72], [7.25, 0.79, 6.6], [5.07, 2.31, 4.88], [3.91, 4.76, 6.28], [9.24, 7.52, 3.5], [5.31, 5.32, 4.38], [9.16, 4.55, 3.29], [4.35, 8.57, 9.26], [7.5, 3.82, 10.0], [9.79, 4.57, 0.42], [1.23, 8.8, 5.07], [2.07, 5.31, 10.42], [0.99, 0.4, 10.03], [6.92, 8.87, 0.7], [9.78, 10.46, 4.76], [1.52, 4.52, 7.63], [9.08, 9.61, 9.77], [8.79, 3.19, 7.64], [1.72, 8.73, 2.5], [7.17, 4.15, 5.56], [3.74, 2.11, 2.16], [9.92, 0.35, 7.72], [4.85, 7.17, 0.95], [5.88, 2.88, 7.26], [10.09, 8.25, 7.89], [3.15, 1.73, 6.99], [5.0, 0.46, 8.4], [4.53, 5.79, 8.86], [0.97, 5.78, 5.04], [1.91, 9.8, 7.94], [7.24, 5.99, 1.78], [0.98, 8.33, 10.39], [9.52, 5.78, 8.63], [5.94, 0.73, 0.87], [7.43, 9.21, 5.24], [6.45, 7.69, 3.49], [5.3, 4.56, 0.84], [6.16, 6.71, 6.3], [1.9, 7.0, 8.19]], "Sn": [[3.02, 9.13, 4.11], [5.29, 5.95, 2.53], [7.93, 0.16, 0.66], [2.29, 3.38, 6.25], [2.03, 1.91, 3.11], [10.48, 9.29, 3.35], [5.64, 7.6, 8.04], [5.0, 1.02, 6.48], [0.49, 6.3, 0.56], [7.68, 7.28, 5.11], [4.94, 9.24, 0.73], [8.65, 7.58, 9.19], [8.08, 4.13, 1.37]]}}, "density": {"method": "The volume that VASP's r²SCAN+rVV10 gave after the learned potential's quench.", "known_error": "It was 4% from the measured density (root mean square) in 45 oxide glasses and dense films.", "g_per_cm3": 5.65}, "thermal_conductivity": {"method": "Calculated by the harmonic theory of Allen and Feldman, in r²SCAN+rVV10 without spin, by our plane-wave PAW DFT code. That relaxed the cell's atoms again at its volume, to 0.003 eV/Å, and found its force constants by perturbation theory, at 500 eV and Γ. They were interpolated to 4×4×4 wavevectors, with the long-ranged forces of the Born charges. A mode's diffusivity sums its couplings to the others by the heat flux, and we gave that sum's delta function a Gaussian's standard deviation of 1.3 meV, which is four spacings of the lower half of the modes. The modes have Bose–Einstein statistics, and the structure is frozen at every temperature. Anharmonicity, the long free paths of sound waves, any electrons' heat and a film's interfaces are left out.", "known_error": "It usually reads low, and it failed its check on films. For about 55 bulk oxide glasses at room temperature, it gave a median 0.8 of the measured value, and 0.65 to 1.1 for eight in ten. About a quarter of those were measured as diffusivities, which we multiplied by our own heat capacities. For 19 oxide and nitride films the median was 0.8 too, but that range was 0.5 to 1.6, and it predicted the changes between one laboratory's films no better than assuming none. In–Zn and In–Ga–Zn oxides read 0.45 to 0.75, and no oxide of Hf or Zr could be checked. Other temperatures are nearly unchecked, and the cold values can be much lower still, as Si₃N₄'s was at 100 K.", "at_300_k_w_per_m_k": 0.862, "along_x_y_and_z_at_300_k_w_per_m_k": [0.886, 0.83, 0.869], "by_temperature_w_per_m_k": {"100 K": 0.418, "150 K": 0.587, "200 K": 0.71, "250 K": 0.798, "300 K": 0.862, "400 K": 0.941, "500 K": 0.985, "600 K": 1.01}}, "dielectric_response": {"method": "Perturbation theory in r²SCAN+rVV10 by our DFT code, on a shifted 2×2×2 mesh, with the ions' part from the harmonic modes at Γ. One soft mode can dominate that part in a cell.", "known_error": "These weren't themselves checked against measurements. In 356 oxide cells both constants were a median 2% above those of a method in VASP, whose static constant erred by about 25% against measured oxides. That one was 1.6 to 1.8 times too high for five of nine films with much La or Zr, and only 0.4 to 0.6 of the four highest measured constants, those of Nb₂O₅, SrTa₂O₆, LaLuO₃ and a bismuth borate.", "electronic_dielectric_constant": 3.83, "static_dielectric_constant": 12.1, "mean_born_charges_e": {"Al": 2.84, "Ga": 3.07, "In": 3.34, "O": -2.01, "Sn": 3.98}}, "run_times": ["r²SCAN+rVV10 relaxation, perturbation theory with a field and Allen–Feldman sums in our DFT code (99 atoms): 529 s on 16 vCPUs (AMD EPYC)."]}